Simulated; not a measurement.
{"formula": "CrFe14Ga", "space_group": "Cmmm", "property": "Bader charges", "method": {"name": "r²SCAN, with Bader's analysis of the density", "program": "our DFT code", "known_error": "In our tests on over 100 crystals, our DFT code's and VASP's mean charges of an element differed by 0.01 e in the median, and by about 0.3 e at most, in perchlorates, where our DFT code's match a calculation with all the electrons."}, "notes": ["Sites are numbered by element in the order of the structure's list, and are given only where an element's atoms differ by 0.05 e or more.", "A Bader charge is not an oxidation state: in a salt it's usually smaller, and in an alloy it also counts how the atoms share the space.", "Our own script averages the atoms' charges, and gives any maximum of the density on a bond between two like atoms of a non-metal or metalloid to those atoms.", "Electrons between the atoms, as in an electride, count as an atom's unless the density has a maximum there.", "The remaining notes are on the crystal's structure and ground state.", "r²SCAN puts the magnetic metals Cr, Fe and Co too low in energy beside many of their compounds, so one that has been made can seem unstable, most of all where that element is among its competing phases.", "r²SCAN can give a metal moments that are too large, or that the real one lacks, and can choose the wrong order."], "structure": {"cell": {"a": 5.847, "b": 8.085, "c": 8.073}, "sites": [["Cr", "2a", 0, 0, 0], ["Fe", "2c", 0.5, 0, 0.5], ["Fe", "2d", 0, 0, 0.5], ["Fe", "4e", 0.25, 0.25, 0], ["Fe", "4f", 0.25, 0.25, 0.5], ["Fe", "8n", 0, 0.2523, 0.2482], ["Fe", "8o", 0.2481, 0, 0.2554], ["Ga", "2b", 0.5, 0, 0]], "relaxed_in": "r²SCAN", "starting_structure": "a calculated one from the Alexandria database"}, "values": {"mean_charges_e": {"Cr": 0.48, "Fe": -0.02, "Ga": -0.17}, "charges_of_unlike_sites_e": {"Fe1": -0.01, "Fe2": -0.02, "Fe3": -0.1, "Fe4": 0.04, "Fe5": -0.01, "Fe6": -0.03}, "mean_basin_volumes_Å3": {"Cr": 11.2, "Fe": 11.9, "Ga": 13.2}}, "ground_state": {"method": "r²SCAN", "program": "our DFT code", "energy_above_hull_meV_per_atom": 29, "magnetic_order": "ferrimagnetic"}, "run_times": {"this_property": ["Our DFT code, r²SCAN single point with Bader charges (16 atoms, 1,152 k-points, spin-polarised): 5.4 min on 16 vCPUs (Intel Xeon)."]}}